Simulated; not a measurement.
{"formula": "KNa4BiO5", "space_group": "C2/m", "property": "electric field gradients and quadrupole couplings", "method": {"name": "r²SCAN", "program": "dft", "known_error": "In our tests on 74 crystals, 83 quadrupole couplings of various elements lay typically 10% from the measured ones, and within 25% four times in five, though small ones can be far off."}, "notes": ["The gradients are for atoms at rest. Vzz is the tensor's principal value of largest size. A coupling is the size of eQVzz/h, for the isotope's tabulated quadrupole moment Q (Stone, IAEA, INDC(NDS)-0833, 2021, and for Bi arXiv:2503.19488). A site's number counts its element's sites in the structure's order. The gradients are calculated with harder PAW data than usual, which can change the gradients at elements other than Bi by about a tenth.", "Spin–orbit coupling is left out, which can move the gradients at and beside Bi. In our tests it moved some heavy elements' by next to nothing, and Bi's in Bi₂Se₃ by over half.", "The remaining notes are on the crystal's structure and ground state.", "The gap in r²SCAN is typically 20 to 30% too narrow, by our tests."], "caution": "Some of these results are doubtful; see the notes after them.", "values": {"sites": {"K": {"Vzz_1e21_V_per_m2": 8.35, "asymmetry": 0.92, "isotope": "39K", "quadrupole_coupling_size_MHz": 12.2, "highest_NQR_line_MHz": 6.9}, "Na1": {"Vzz_1e21_V_per_m2": -2.61, "asymmetry": 0.51, "isotope": "23Na", "quadrupole_coupling_size_MHz": 6.57, "highest_NQR_line_MHz": 3.42}, "Na2": {"Vzz_1e21_V_per_m2": 2.03, "asymmetry": 0.35, "isotope": "23Na", "quadrupole_coupling_size_MHz": 5.12, "highest_NQR_line_MHz": 2.61}, "Bi": {"Vzz_1e21_V_per_m2": 45.7, "asymmetry": 0.13, "Vzz_axis": "along b (towards a neighbouring O)", "isotope": "209Bi", "quadrupole_coupling_size_MHz": 466, "highest_NQR_line_MHz": 77.5}, "O1": {"Vzz_1e21_V_per_m2": 12.2, "asymmetry": 0.05, "isotope": "17O", "quadrupole_coupling_size_MHz": 7.53, "highest_NQR_line_MHz": 2.26}, "O2": {"Vzz_1e21_V_per_m2": 12.3, "asymmetry": 0.15, "isotope": "17O", "quadrupole_coupling_size_MHz": 7.59, "highest_NQR_line_MHz": 2.27}, "O3": {"Vzz_1e21_V_per_m2": 12.6, "asymmetry": 0.16, "isotope": "17O", "quadrupole_coupling_size_MHz": 7.81, "highest_NQR_line_MHz": 2.33}}}, "structure": {"cell": {"a": 10.932, "b": 4.513, "c": 7.228, "beta": 106.86}, "sites": [["K", "2a", 0, 0, 0], ["Na", "4i", 0.3138, 0, 0.222], ["Na", "4i", 0.3179, 0, 0.628], ["Bi", "2c", 0, 0, 0.5], ["O", "2d", 0, 0.5, 0.5], ["O", "4i", 0.1405, 0, 0.3538], ["O", "4i", 0.1471, 0, 0.7675]], "relaxed_in": "r²SCAN", "starting_structure": "a calculated one, made by putting other elements into a structure from the Materials Project or the Crystallography Open Database and relaxing it with the learned potential PET-OMat"}, "ground_state": {"method": "r²SCAN", "program": "dft", "energy_above_hull_meV_per_atom": 36, "magnetic_order": "none"}, "notes_on_the_results": {"notes": ["By Löwdin's projections, Bi's p orbital along the axis of Vzz holds 0.59 electrons, and the two across it 0.60 each on average. These counts move charge from anions to cations, so they compare only between sites with like neighbours, and to about 0.03 electron. In our tests an imbalance of under 0.2 electron followed the gradient poorly.", "Where the asymmetry is near 1, Vzz's sign and axis say little."]}, "run_times": {"this_property": ["r²SCAN single point with electric field gradients (11 atoms, 240 k-points, 800 eV cutoff): 52 s on 4 vCPUs (Intel Xeon).", "r²SCAN single point (11 atoms, 240 k-points): 36 s on 4 vCPUs (Intel Xeon).", "Together these used 5.9 vCPU-minutes."]}}